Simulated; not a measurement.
{"formula": "Sr3Y(BO3)3", "space_group": "R-3", "property": "elastic stiffness", "method": {"name": "r²SCAN, from the stresses under strains of about 1% with the atoms relaxed, at 0 K", "program": "dft", "known_error": "In our tests of r²SCAN on semiconductors and insulators without moments, the bulk modulus was typically 6% from the measured one (167 crystals), and the shear modulus 4%, mostly too high (57)."}, "notes": ["The constants are the independent ones, in Voigt's notation, with x along a and y in the plane of a and b.", "The first three moduli are a polycrystal's, as Hill's means of Reuss's and Voigt's bounds, and they give the sound speeds and the Debye temperature. The hydrostatic bulk modulus is a single crystal's, in the limit of zero pressure. The minimum conductivity is Cahill's estimate of what vibrations alone would carry in the same solid fully disordered, at high temperature, and isn't the crystal's.", "An elastically stable crystal can still have unstable vibrations.", "The remaining notes are on the crystal's structure and ground state.", "The gap in r²SCAN is typically 20 to 30% too narrow, by our tests."], "structure": {"cell": {"a": 12.372, "c": 9.382}, "sites": [["Sr", "18f", 0.0418, 0.4647, 0.3132], ["Y", "3a", 0, 0, 0], ["Y", "3b", 0, 0, 0.5], ["B", "18f", 0.0561, 0.2013, 0.2378], ["O", "18f", 0.0068, 0.7408, 0.8072], ["O", "18f", 0.0465, 0.8797, 0.1443], ["O", "18f", 0.0584, 0.1763, 0.3816]], "relaxed_in": "r²SCAN", "starting_structure": "a calculated one from the Materials Project"}, "values": {"bulk_modulus_GPa": 59.6, "shear_modulus_GPa": 40.4, "young_modulus_GPa": 98.8, "poisson_ratio": 0.22, "elastically_stable": true, "elastic_constants_GPa": {"C11": 107, "C12": 35.1, "C13": 30.2, "C33": 131, "C44": 46.2, "C14": -6.9, "C15": 10.5}, "density_g_per_cm3": 4.23, "hydrostatic_bulk_modulus_GPa": 59.5, "bulk_modulus_bounds_GPa": [59.5, 59.7], "shear_modulus_bounds_GPa": [38.4, 42.4], "universal_anisotropy_index": 0.52, "bulk_over_shear_modulus": 1.47, "young_moduli_along_x_y_z_GPa": [86.8, 86.8, 118], "linear_compressibilities_along_x_y_z_per_TPa": [5.99, 5.99, 4.87], "longitudinal_sound_speed_km_per_s": 5.18, "transverse_sound_speed_km_per_s": 3.09, "mean_sound_speed_km_per_s": 3.42, "debye_temperature_K": 433, "minimum_lattice_thermal_conductivity_W_per_m_K": 1.1}, "ground_state": {"method": "r²SCAN", "program": "dft", "energy_above_hull_meV_per_atom": 7, "magnetic_order": "none"}, "run_times": {"this_property": ["r²SCAN relaxation in a fixed cell for the elastic constants, 5 runs (32 atoms, 54 k-points): from 11 s (1 step) to 43 s (5 steps) on 16 vCPUs (AMD EPYC), summing to 2.9 min."]}}